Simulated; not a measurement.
{"material": "amorphous SiO₂/largely crystalline HfO₂ with an oxide layer of Zr", "family": "dipole layers between amorphous silica and largely crystalline hafnia", "design": {"dopant": "Zr", "codopant": null, "share": 50}, "added_cations_1e14_per_cm2": {"Zr": 7.26}, "method": "Learned potentials made this structure. NEP89 quenched the two films, and PET-MAD relaxed them, and then, with every mass set to 25 u, melted the middle of the stack at 5000 K, held it at 3200 K for 4.5 ps, cooled it to 1400 K in 9 ps and then to 100 K, and relaxed it. r²SCAN at 500 eV (PAW, Γ point, dipole correction) then relaxed it for up to 12 steps, towards 0.12 eV/Å. Atoms tagged 0 stayed where the potentials put them, and those tagged 2 moved as one body. The undoped stacks' and crystalline oxides' values were calculated beforehand in the DFT code, with the same PAW files. A threshold shift is the vacuum step of a blank, which is the same stack with a layer of HfO₂, less this stack's.", "check_against_measurements": "This method missed its check: for six elements, differences between mean shifts were 0.32 V off, where 0.25 was allowed and predicting no change gives 0.44. That supports a large change's direction, and not its size. The other quantities are unchecked. No measured shift was compared for Zr.", "limits": "There is no silicon channel, gate metal or fixed charge, and the layer was put at the interface by hand. The potentials have no explicit long-range electrostatics. PET-MAD's energies favour large dipoles more than r²SCAN's do, so it probably exaggerates differences between layers. The slab's free faces can set its gap. The melt's height is fixed by an assumed volume for each oxide, which the added thickness mostly repeats.", "note": "This is one small glass. Its step scatters from glass to glass by 0.6 to 1.2 V, depending on the layer, so only the mean of many is a prediction. A state's shares are as the DFT code divides it among the atoms, and another division would give other shares.", "zero_of_the_shifts": "The blank only adds HfO₂ to HfO₂, which should shift nothing, yet its vacuum step lies 0.26 ± 0.05 V from that of the stack with no layer, for an unknown cause. So the zero of these shifts is unsure by about that much, and those from the blank were mostly more negative than the measured ones. This layer's mean shift is negative from the blank and positive from the stack with no layer, so the calculation doesn't show which way it moves a threshold.", "threshold_shift_of_all_cells_V": {"mean": -0.075, "standard_error": 0.065, "cells": 125, "mean_from_the_stack_with_no_layer": 0.199}, "r2SCAN": {"vacuum_step_hafnia_less_silica_eV": -0.251, "slab_gap_eV": 3.985, "highest_filled_state_shares": {"Si": 0.0, "O": 0.95, "Hf": 0.05, "Zr": 0.0}, "lowest_empty_state_shares": {"Si": 0.03, "O": 0.37, "Hf": 0.04, "Zr": 0.56}, "threshold_shift_V": -1.354, "largest_force_left_eV_per_angstrom": 0.095, "dopants": {"Zr": {"effective_coordination_number": 4.71, "oxygen_bond_angstrom": 2.046, "share_of_its_oxygens_on_Si": 0.34, "share_of_its_oxygens_on_Hf": 0.62}}, "Si_O_Si_bridges": 39, "oxygens_on_one_Si": 19, "O_O_bonds": 0}, "structure_from_the_learned_potentials": {"cell_angstrom": [10.5, 10.5, 29.0], "elements": "Si Si O O Si O O Si O Si Si Si O O O O Si Si O O O O Si O O O O O Si O Si O O O O O Si O Si O Si O O O O O O O O O Si O Si Si Si Si O Si O O O O O Si Si O O O O O O Si O Hf O Hf O O O O O O O O O Hf O Hf Hf O O O O O O Hf Hf O Hf Hf O O O O O O Hf Hf O Hf Hf Hf O O Hf O Hf O O Hf O Hf O O Hf Hf O Hf O O O O O O Hf O O O O Hf O Hf O O Zr Zr O O O Zr O O O Zr O O O O Zr O Zr Zr O O O Zr O O", "tags": "011000010001101000101101010110100101011010111000000101110001111011010101222121111121211212211212111121122221112122212222222212112221112211221111111111111111111111111111", "positions_angstrom": [[4.136, 7.156, 6.227], [9.623, 8.191, 11.104], [8.96, 4.672, 13.266], [8.192, 3.64, 8.545], [0.783, 10.255, 5.879], [3.46, 0.611, 8.911], [5.888, 6.121, 8.445], [7.342, 10.091, 12.15], [10.328, 5.417, 7.824], [1.398, 2.364, 6.372], [1.23, 7.497, 5.798], [9.753, 5.323, 12.062], [9.631, 6.938, 12.166], [1.045, 3.868, 5.948], [2.682, 2.598, 10.32], [9.166, 0.664, 8.744], [3.33, 0.616, 7.303], [4.938, 7.411, 8.842], [4.843, 6.58, 13.581], [4.761, 0.127, 6.764], [0.2, 10.264, 14.497], [10.494, 2.326, 18.354], [5.347, 4.935, 7.423], [3.224, 0.303, 11.576], [4.253, 4.158, 8.333], [9.092, 5.022, 10.6], [7.31, 9.97, 6.98], [2.572, 6.79, 12.251], [2.821, 6.415, 10.663], [4.71, 5.647, 6.108], [8.643, 3.566, 10.098], [0.608, 2.029, 7.753], [0.932, 1.259, 5.243], [1.064, 0.61, 9.959], [3.703, 7.352, 7.786], [2.498, 3.29, 18.717], [5.804, 9.42, 7.048], [3.363, 4.409, 13.415], [1.394, 2.792, 17.61], [8.168, 1.87, 6.598], [10.48, 1.49, 9.154], [9.794, 10.191, 6.475], [7.528, 3.051, 11.151], [3.415, 4.862, 10.709], [5.956, 9.373, 12.772], [0.265, 6.257, 5.355], [1.03, 7.616, 7.427], [5.348, 8.243, 5.98], [2.071, 10.156, 6.897], [5.714, 8.797, 8.552], [7.937, 3.423, 6.972], [10.008, 2.661, 10.155], [8.584, 0.428, 7.222], [2.632, 0.883, 10.246], [3.953, 3.613, 9.814], [0.958, 7.136, 18.962], [6.418, 3.913, 6.795], [10.377, 4.962, 6.261], [2.784, 7.264, 5.37], [4.145, 7.296, 10.248], [6.683, 3.368, 14.219], [1.522, 6.483, 9.696], [6.776, 0.618, 11.015], [0.256, 6.779, 8.592], [3.336, 6.058, 13.562], [0.806, 4.852, 12.018], [2.973, 2.084, 6.674], [9.742, 7.661, 9.525], [0.846, 8.879, 5.028], [2.409, 6.404, 14.831], [8.918, 4.305, 6.017], [6.212, 2.108, 11.319], [3.542, 0.356, 23.908], [10.161, 7.354, 22.445], [6.028, 2.105, 22.145], [8.561, 5.615, 19.816], [6.025, 5.604, 22.152], [7.967, 8.657, 15.15], [2.283, 0.545, 19.622], [7.49, 7.243, 20.288], [4.925, 1.622, 18.075], [5.017, 8.972, 15.297], [0.776, 9.103, 22.152], [2.8, 1.912, 13.858], [0.774, 5.605, 22.158], [0.999, 5.821, 16.184], [7.641, 3.68, 19.342], [2.248, 2.105, 23.537], [0.996, 1.541, 14.864], [8.79, 3.853, 23.913], [8.751, 2.11, 21.949], [1.665, 1.302, 16.906], [1.78, 5.808, 18.136], [3.504, 2.112, 21.953], [10.095, 0.456, 20.235], [10.161, 3.854, 22.442], [6.816, 2.196, 18.004], [1.24, 8.795, 18.861], [3.768, 1.873, 19.779], [9.123, 2.275, 19.932], [6.026, 9.104, 22.149], [7.097, 0.856, 16.494], [9.959, 4.057, 20.387], [3.502, 9.102, 21.956], [3.539, 3.854, 23.911], [8.748, 5.603, 21.956], [2.247, 5.603, 23.541], [3.192, 9.074, 19.793], [4.879, 7.869, 20.254], [0.492, 0.118, 18.472], [2.247, 9.103, 23.54], [5.193, 10.213, 16.898], [8.79, 0.357, 23.903], [8.788, 7.354, 23.915], [7.496, 9.103, 23.537], [7.896, 6.189, 17.924], [10.164, 0.355, 22.436], [6.349, 3.853, 23.962], [3.499, 5.603, 21.955], [7.498, 2.105, 23.533], [3.539, 7.353, 23.91], [4.914, 0.355, 22.438], [6.351, 0.356, 23.963], [1.099, 3.853, 23.969], [3.346, 5.297, 19.536], [7.496, 5.603, 23.54], [1.294, 3.733, 16.279], [6.134, 5.304, 17.009], [1.101, 0.355, 23.963], [1.098, 7.356, 23.972], [6.348, 7.355, 23.965], [4.794, 5.763, 18.395], [7.657, 1.02, 19.294], [9.516, 2.017, 15.395], [4.91, 3.854, 22.437], [8.75, 9.1, 21.954], [4.489, 3.75, 20.314], [10.232, 6.836, 20.027], [0.776, 2.106, 22.149], [4.911, 7.352, 22.439], [0.443, 2.526, 13.223], [8.651, 0.096, 15.43], [8.071, 0.256, 13.411], [5.236, 1.965, 12.606], [6.589, 8.885, 19.92], [4.175, 0.084, 13.447], [10.493, 7.132, 17.515], [3.775, 9.425, 17.951], [9.555, 5.248, 15.89], [6.179, 7.879, 14.292], [0.026, 7.411, 15.0], [8.208, 8.965, 11.328], [4.727, 4.255, 16.041], [8.468, 3.712, 14.931], [0.364, 9.007, 11.734], [6.924, 6.362, 15.498], [9.675, 10.041, 17.097], [4.734, 1.049, 15.191], [0.955, 8.555, 13.627], [5.253, 2.764, 10.168], [1.957, 3.285, 12.349], [8.81, 7.166, 16.335], [7.343, 3.715, 16.756], [4.828, 0.173, 20.348], [2.708, 9.38, 13.912], [4.782, 3.02, 14.529], [2.366, 7.099, 20.006], [6.488, 9.115, 17.98]]}, "structure_after_r2SCAN": {"cell_angstrom": [10.5, 10.5, 29.0], "elements": "Si Si O O Si O O Si O Si Si Si O O O O Si Si O O O O Si O O O O O Si O Si O O O O O Si O Si O Si O O O O O O O O O Si O Si Si Si Si O Si O O O O O Si Si O O O O O O Si O Hf O Hf O O O O O O O O O Hf O Hf Hf O O O O O O Hf Hf O Hf Hf O O O O O O Hf Hf O Hf Hf Hf O O Hf O Hf O O Hf O Hf O O Hf Hf O Hf O O O O O O Hf O O O O Hf O Hf O O Zr Zr O O O Zr O O O Zr O O O O Zr O Zr Zr O O O Zr O O", "tags": "011000010001101000101101010110100101011010111000000101110001111011010101222121111121211212211212111121122221112122212222222212112221112211221111111111111111111111111111", "positions_angstrom": [[4.136, 7.156, 6.227], [9.652, 8.257, 11.001], [8.914, 4.767, 13.143], [8.192, 3.64, 8.545], [0.783, 10.255, 5.879], [3.46, 0.611, 8.911], [5.888, 6.121, 8.445], [7.368, 10.166, 11.981], [10.328, 5.417, 7.824], [1.398, 2.364, 6.372], [1.23, 7.497, 5.798], [9.766, 5.416, 11.995], [9.61, 7.03, 12.084], [1.045, 3.868, 5.948], [2.731, 2.586, 10.328], [9.166, 0.664, 8.744], [3.33, 0.616, 7.303], [4.938, 7.411, 8.842], [4.924, 6.598, 13.418], [4.761, 0.127, 6.764], [0.198, 10.289, 14.279], [10.559, 2.312, 18.141], [5.347, 4.935, 7.423], [3.264, 0.216, 11.519], [4.253, 4.158, 8.333], [9.145, 5.082, 10.516], [7.31, 9.97, 6.98], [2.583, 6.837, 12.239], [2.81, 6.442, 10.655], [4.71, 5.647, 6.108], [8.678, 3.611, 10.084], [0.608, 2.029, 7.753], [0.932, 1.259, 5.243], [1.072, 0.639, 9.958], [3.703, 7.352, 7.786], [2.564, 3.264, 18.504], [5.804, 9.42, 7.048], [3.414, 4.446, 13.336], [1.456, 2.771, 17.408], [8.168, 1.87, 6.598], [10.477, 1.499, 9.154], [9.794, 10.191, 6.475], [7.574, 3.107, 11.146], [3.379, 4.881, 10.679], [6.004, 9.408, 12.565], [0.265, 6.257, 5.355], [1.03, 7.616, 7.427], [5.348, 8.243, 5.98], [2.071, 10.156, 6.897], [5.714, 8.797, 8.552], [7.937, 3.423, 6.972], [10.034, 2.695, 10.135], [8.584, 0.428, 7.222], [2.643, 0.87, 10.248], [3.962, 3.632, 9.817], [1.028, 7.122, 18.78], [6.418, 3.913, 6.795], [10.377, 4.962, 6.261], [2.784, 7.264, 5.37], [4.144, 7.306, 10.243], [6.722, 3.407, 14.074], [1.514, 6.513, 9.691], [6.824, 0.686, 10.825], [0.256, 6.779, 8.592], [3.418, 6.09, 13.511], [0.821, 4.963, 11.991], [2.973, 2.084, 6.674], [9.721, 7.686, 9.445], [0.846, 8.879, 5.028], [2.575, 6.418, 14.828], [8.918, 4.305, 6.017], [6.265, 2.144, 11.26], [3.628, 0.342, 23.67], [10.248, 7.34, 22.206], [6.114, 2.09, 21.906], [8.631, 5.6, 19.61], [6.112, 5.589, 21.913], [8.084, 8.659, 14.872], [2.345, 0.521, 19.385], [7.561, 7.23, 20.076], [4.98, 1.59, 17.87], [5.117, 9.064, 15.034], [0.862, 9.088, 21.914], [2.807, 1.932, 13.69], [0.86, 5.59, 21.919], [1.061, 5.809, 16.034], [7.678, 3.705, 19.133], [2.335, 2.091, 23.298], [1.035, 1.534, 14.706], [8.876, 3.839, 23.674], [8.837, 2.095, 21.71], [1.721, 1.275, 16.705], [1.811, 5.762, 17.981], [3.59, 2.097, 21.714], [10.143, 0.452, 19.995], [10.247, 3.84, 22.203], [6.841, 2.239, 17.778], [1.302, 8.78, 18.654], [3.824, 1.855, 19.566], [9.171, 2.27, 19.695], [6.112, 9.089, 21.911], [7.139, 0.888, 16.282], [10.032, 4.041, 20.142], [3.588, 9.088, 21.717], [3.626, 3.839, 23.672], [8.834, 5.589, 21.718], [2.334, 5.588, 23.303], [3.265, 9.058, 19.573], [4.962, 7.869, 20.016], [0.555, 0.087, 18.261], [2.334, 9.088, 23.301], [5.259, 10.213, 16.723], [8.876, 0.342, 23.664], [8.875, 7.34, 23.676], [7.583, 9.088, 23.299], [7.988, 6.215, 17.728], [10.251, 0.34, 22.197], [6.435, 3.838, 23.724], [3.585, 5.589, 21.716], [7.585, 2.091, 23.294], [3.625, 7.339, 23.671], [5.0, 0.34, 22.2], [6.437, 0.342, 23.724], [1.185, 3.838, 23.73], [3.413, 5.276, 19.344], [7.583, 5.588, 23.301], [1.349, 3.71, 16.079], [6.228, 5.368, 16.874], [1.188, 0.341, 23.724], [1.185, 7.342, 23.734], [6.435, 7.34, 23.726], [4.836, 5.809, 18.209], [7.696, 1.043, 19.03], [9.566, 2.003, 15.267], [4.997, 3.839, 22.199], [8.837, 9.086, 21.716], [4.58, 3.73, 20.069], [10.301, 6.837, 19.836], [0.863, 2.092, 21.911], [4.998, 7.338, 22.2], [0.43, 2.642, 13.153], [8.689, 0.105, 15.247], [8.073, 0.364, 13.233], [5.295, 1.915, 12.528], [6.667, 8.866, 19.693], [4.24, 0.063, 13.377], [10.568, 7.128, 17.328], [3.842, 9.367, 17.717], [9.612, 5.265, 15.709], [6.281, 7.909, 14.08], [0.132, 7.388, 14.822], [8.261, 9.058, 11.182], [4.84, 4.208, 15.962], [8.53, 3.707, 14.784], [0.444, 9.027, 11.567], [6.94, 6.451, 15.369], [9.72, 9.986, 16.878], [4.729, 1.089, 15.081], [1.0, 8.592, 13.486], [5.302, 2.855, 10.15], [1.957, 3.364, 12.292], [8.891, 7.203, 16.148], [7.442, 3.771, 16.569], [4.898, 0.156, 20.111], [2.73, 9.405, 13.86], [4.832, 3.041, 14.41], [2.446, 7.095, 19.799], [6.578, 9.085, 17.732]]}, "run_times": ["melt and quench of 2 cells with the learned potential PET-MAD, 64 runs (168 atoms): 2,068 to 5,684 s each on 4 vCPUs (AMD EPYC, Intel Xeon).", "r²SCAN relaxation, 127 runs (168 atoms): 86 to 1,013 s each on 16 vCPUs (AMD EPYC, Intel Xeon).", "HSE06 single point, 4 runs (168 atoms): 453 to 601 s each on 16 vCPUs (AMD EPYC)."]}